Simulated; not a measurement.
{"formula": "BaYAgTe2Se", "space_group": "Cmcm", "property": "large polarons", "method": {"name": "r²SCAN+rVV10, by Fröhlich's model and Feynman's solution of it, from the band masses, the Born charges and the vibrations at Γ, with the response to a field in r²SCAN", "program": "dft", "known_error": "In our tests on six simple semiconductors and halides, the electrons' coupling lay within 20% of the value that follows from measurements in five (listed by Devreese, arXiv:cond-mat/0004497) and was half of it in CuCl (whose measured phonon we took from memory), and holes, edges of d or f bands and compounds of Pb, Bi or Po weren't tested."}, "notes": ["Spin–orbit coupling is left out. Where an edge is made of the levels of Te or Se, other than s levels, it can change that carrier's mass severalfold, and the other values change with the mass.", "Masses are in electron masses, at the polar phonons' energy from each band edge, and α is the Fröhlich coupling. The model leaves out short-range forces, which can trap a carrier whatever its α.", "Here k is in the reciprocal vectors of the cell that is given.", "The remaining notes are on the crystal's structure and ground state.", "r²SCAN+rVV10 puts Cu's and Ag's filled d levels too high, so such a compound's gap is typically 0.6 to 1.1 eV too narrow, and can close.", "With spin–orbit coupling a gap in r²SCAN+rVV10 is usually too narrow, so it needn't be nearer the real one than the gap without."], "caution": "Some of these results are doubtful; see the notes after them.", "structure": {"cell": {"a": 4.451, "b": 14.774, "c": 10.949}, "sites": [["Ag", "4c", 0, 0.4733, 0.25], ["Ba", "4c", 0, 0.7381, 0.25], ["Y", "4a", 0, 0, 0], ["Te", "8f", 0, 0.3583, 0.0508], ["Se", "4c", 0, 0.0732, 0.25]], "relaxed_in": "r²SCAN+rVV10", "starting_structure": "a calculated one from the Open Quantum Materials Database"}, "values": {"electron_frohlich_coupling": 1.27, "electron_polaron_binding_meV": 26, "electron_polaron_mass_m_e": 0.65, "hole_frohlich_coupling": 1.14, "hole_polaron_binding_meV": 24, "hole_polaron_mass_m_e": 0.47, "mean_longitudinal_polar_phonon_meV": 20}, "ground_state": {"method": "r²SCAN+rVV10", "program": "dft", "energy_above_hull_meV_per_atom": 8, "magnetic_order": "none"}, "notes_on_the_results": {"notes": ["ε∞ is 7.58 and ε₀ is 15.2, and 1/ε∞ − 1/ε₀, as a mean over directions, is 0.0662. The longitudinal polar modes that screen most lie between 13 and 24 meV.", "Electrons, at the zone-boundary point k = (0, 1, 0): the conductivity mass is 0.51, and α uses ⟨√m⟩² = 0.54. Summed over the polar modes, α is 1.27, and with a mean phonon of 20 meV the length √(ħ/2mω) is 18.6 Å. The polaron is bound by 26.3 meV, and its mass is 0.65.", "Holes, at Γ: the conductivity mass is 0.36, and α uses ⟨√m⟩² = 0.43. Summed over the polar modes, α is 1.14, and with a mean phonon of 20 meV the length √(ħ/2mω) is 20.8 Å. The polaron is bound by 23.6 meV, and its mass is 0.47. With the band's anisotropy, the coupling is taken to add to the polaron's mass as α = 1.40 would in a round band. By direction and band, the masses run from about 0.17 to 1.1 or more, so one mass stands for them only roughly.", "With so narrow a calculated gap, ε∞ and a light band's mass can be far off, and the polarons' values with them."]}, "run_times": {"this_property": ["r²SCAN+rVV10 finite-difference Γ-point phonons with their ground state (12 atoms, 40 k-points): 58 s on 16 vCPUs (AMD EPYC).", "r²SCAN DFPT permittivity and Born charges with their ground state (12 atoms, 40 k-points, 180-point k-mesh for the density and further k-points of its own for the field's response): 87 s on 16 vCPUs (AMD EPYC).", "r²SCAN+rVV10 single point with band energies, 2 runs (12 atoms, 45 k-points, bands at 56 k-points): 10 to 19 s each on 16 vCPUs.", "Together these used 46 vCPU-minutes."]}}